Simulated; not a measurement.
{"series": "interstitial H beside site 153 in a stack of SiO₂ on Si(001) (model 3), and in stacks of the same bonding, by the channel's share of Ge", "what_changes": "the channel's share of Ge", "about": "These values are gathered from the members' own records, and the series may have further members that aren't given here. A pair of members is compared in the methods that have both. The methods disagree on it if two put it in opposite orders, each by more than any stated margin, and it's otherwise too close to tell if one is within that margin. Signs are counted likewise. A percentage is null where the mean size is within the margin. Agreement between methods doesn't show that they're right.", "quantities": [{"quantity": "the formation energy of charge −1, in eV, with atoms exchanged with their elements and the Fermi level at the valence edge that each member names", "methods_and_checks": [{"for": ["0%: interstitial H, 4.5 Å into the amorphous SiO₂ from interface 1, Si(001) under SiO₂ (started beside O153), from the valence edge of Si"], "about": "Plane-wave PAW DFT, with waves that fade out about a cutoff of 510 eV and end at 561, the one k-point (¼, ¼, ¼) and 0.01 eV of Gaussian smearing. The meta-GGA r²SCAN and the screened hybrid HSE06 each relaxed all the atoms, at a fixed lattice. Each cell is a periodic stack of 200 to 350 atoms or so, and a charge's images are corrected for in a model of layered dielectrics. Each charge has the lowest form that a search found near that site with the charge kept at the defect. Where a level lies outside the stack's gap, one of its charges is only metastable, and may lie several eV over a form that gives its carrier to the bands. A layer's band edges are calculated apart, in the same functional on a k-mesh, and lined up by the potential at its inner atoms. They are the bulk material's, and lack a thin layer's confinement, though a monolayer's are those of the lone sheet. A crystal's have r²SCAN's shift from spin–orbit coupling, which nothing else has, and a glass's lie in the tails of its bands. Against 10 measured levels of dangling bonds at Si and SiC under SiO₂, HSE06 was 0.58 eV off on average (28% of the gap). That failed our check, as it did no better between like cases than predicting no change. On Si its +1/0 levels were on average 0.31 eV too low (28%), and its 0/−1 levels 0.13 eV too high (12%). On SiC those of a C adatom over a second-layer C, which may not be the measured centre, were 2.01 eV too high (62%). Against 46 measured levels of main-group defects in bulk crystals, placed in the middle of such stacks' channels, HSE06 gave a value for 43, and was 0.13 eV off on average (7% of the gap). That missed our marks, but beat predicting no change between like cases. Against 24 measured levels of transition metals placed likewise, HSE06 was 0.18 eV off on average (13% of the gap). That passed our check. Against 9 measured levels in insulators, which are less surely assigned, HSE06 gave a value for 7, and was 0.54 eV off on average (8% of the insulator's calculated gap), mostly too low. That missed our marks, but beat predicting no change between like cases. Against 36 measured valence offsets at insulators, HSE06 was 0.73 eV off on average (36% of their size), mostly too low. That missed our marks, but beat predicting no change between like cases. HSE06's isotropic hyperfine couplings were a median of 22% from 9 measured ones. That missed our marks, but beat predicting no change between like cases. On SiO₂ on Si(001) (model 3): The disorder of so small a cell leaves a built-in field of about 0.5 V/nm in the film, in HSE06, which shifts its levels with depth."}, {"for": ["25%: interstitial H, 4.5 Å into the amorphous SiO₂ from interface 1, strained Si₀.₇₅Ge₀.₂₅(001) under SiO₂ (started beside O153), from the valence edge of Si₀.₇₅Ge₀.₂₅"], "about": "Plane-wave PAW DFT, with waves that fade out about a cutoff of 510 eV and end at 561, the one k-point (¼, ¼, ¼) and 0.01 eV of Gaussian smearing. The meta-GGA r²SCAN and the screened hybrid HSE06 each relaxed all the atoms, at a fixed lattice. Each cell is a periodic stack of 200 to 350 atoms or so, and a charge's images are corrected for in a model of layered dielectrics. Each charge has the lowest form that a search found near that site with the charge kept at the defect. Where a level lies outside the stack's gap, one of its charges is only metastable, and may lie several eV over a form that gives its carrier to the bands. A layer's band edges are calculated apart, in the same functional on a k-mesh, and lined up by the potential at its inner atoms. They are the bulk material's, and lack a thin layer's confinement, though a monolayer's are those of the lone sheet. A crystal's have r²SCAN's shift from spin–orbit coupling, which nothing else has, and a glass's lie in the tails of its bands. Against 10 measured levels of dangling bonds at Si and SiC under SiO₂, HSE06 was 0.58 eV off on average (28% of the gap). That failed our check, as it did no better between like cases than predicting no change. On Si its +1/0 levels were on average 0.31 eV too low (28%), and its 0/−1 levels 0.13 eV too high (12%). On SiC those of a C adatom over a second-layer C, which may not be the measured centre, were 2.01 eV too high (62%). Against 46 measured levels of main-group defects in bulk crystals, placed in the middle of such stacks' channels, HSE06 gave a value for 43, and was 0.13 eV off on average (7% of the gap). That missed our marks, but beat predicting no change between like cases. Against 24 measured levels of transition metals placed likewise, HSE06 was 0.18 eV off on average (13% of the gap). That passed our check. Against 9 measured levels in insulators, which are less surely assigned, HSE06 gave a value for 7, and was 0.54 eV off on average (8% of the insulator's calculated gap), mostly too low. That missed our marks, but beat predicting no change between like cases. Against 36 measured valence offsets at insulators, HSE06 was 0.73 eV off on average (36% of their size), mostly too low. That missed our marks, but beat predicting no change between like cases. HSE06's isotropic hyperfine couplings were a median of 22% from 9 measured ones. That missed our marks, but beat predicting no change between like cases. On SiO₂ on strained Si₀.₇₅Ge₀.₂₅(001): The disorder of so small a cell leaves a built-in field of about 0.5 V/nm in the film, in HSE06, which shifts its levels with depth. The alloy's order has two planes of pure Si and two of half Ge in turn, which a trend with depth will follow. The three planes beside interface 2 have no Ge."}, {"for": ["50%: interstitial H, 4.5 Å into the amorphous SiO₂ from interface 1, strained Si₀.₅Ge₀.₅(001) under SiO₂ (started beside O153), from the valence edge of Si₀.₅Ge₀.₅"], "about": "Plane-wave PAW DFT, with waves that fade out about a cutoff of 510 eV and end at 561, the one k-point (¼, ¼, ¼) and 0.01 eV of Gaussian smearing. The meta-GGA r²SCAN and the screened hybrid HSE06 each relaxed all the atoms, at a fixed lattice. Each cell is a periodic stack of 200 to 350 atoms or so, and a charge's images are corrected for in a model of layered dielectrics. Each charge has the lowest form that a search found near that site with the charge kept at the defect. Where a level lies outside the stack's gap, one of its charges is only metastable, and may lie several eV over a form that gives its carrier to the bands. A layer's band edges are calculated apart, in the same functional on a k-mesh, and lined up by the potential at its inner atoms. They are the bulk material's, and lack a thin layer's confinement, though a monolayer's are those of the lone sheet. A crystal's have r²SCAN's shift from spin–orbit coupling, which nothing else has, and a glass's lie in the tails of its bands. Against 10 measured levels of dangling bonds at Si and SiC under SiO₂, HSE06 was 0.58 eV off on average (28% of the gap). That failed our check, as it did no better between like cases than predicting no change. On Si its +1/0 levels were on average 0.31 eV too low (28%), and its 0/−1 levels 0.13 eV too high (12%). On SiC those of a C adatom over a second-layer C, which may not be the measured centre, were 2.01 eV too high (62%). Against 46 measured levels of main-group defects in bulk crystals, placed in the middle of such stacks' channels, HSE06 gave a value for 43, and was 0.13 eV off on average (7% of the gap). That missed our marks, but beat predicting no change between like cases. Against 24 measured levels of transition metals placed likewise, HSE06 was 0.18 eV off on average (13% of the gap). That passed our check. Against 9 measured levels in insulators, which are less surely assigned, HSE06 gave a value for 7, and was 0.54 eV off on average (8% of the insulator's calculated gap), mostly too low. That missed our marks, but beat predicting no change between like cases. Against 36 measured valence offsets at insulators, HSE06 was 0.73 eV off on average (36% of their size), mostly too low. That missed our marks, but beat predicting no change between like cases. HSE06's isotropic hyperfine couplings were a median of 22% from 9 measured ones. That missed our marks, but beat predicting no change between like cases. On SiO₂ on strained Si₀.₅Ge₀.₅(001): The disorder of so small a cell leaves a built-in field of about 0.5 V/nm in the film, in HSE06, which shifts its levels with depth."}], "members": [{"member": "0%: interstitial H, 4.5 Å into the amorphous SiO₂ from interface 1, Si(001) under SiO₂ (started beside O153), from the valence edge of Si", "HSE06": 2.81, "HISS": 3.15, "r²SCAN": 2.43}, {"member": "25%: interstitial H, 4.5 Å into the amorphous SiO₂ from interface 1, strained Si₀.₇₅Ge₀.₂₅(001) under SiO₂ (started beside O153), from the valence edge of Si₀.₇₅Ge₀.₂₅", "HSE06": 2.53, "HISS": 2.84, "r²SCAN": 2.17}, {"member": "50%: interstitial H, 4.5 Å into the amorphous SiO₂ from interface 1, strained Si₀.₅Ge₀.₅(001) under SiO₂ (started beside O153), from the valence edge of Si₀.₅Ge₀.₅", "HSE06": 2.27, "HISS": 2.57, "r²SCAN": 1.93}], "agreement": {"margin": 0.05, "all methods": {"on_each_member's_sign": {"agree": 3, "disagree": 0}, "on_each_pair's_order": {"agree": 3, "disagree": 0}}, "HISS against HSE06": {"on_each_member's_sign": {"agree": 3, "disagree": 0}, "on_each_pair's_order": {"agree": 3, "disagree": 0}, "mean_difference": 0.317, "mean_absolute_difference_as_percent_of_the_mean_size": 12.5, "mean_absolute_difference_in_changes_between_members_as_percent_of_their_mean_size": 7.4}, "r²SCAN against HSE06": {"on_each_member's_sign": {"agree": 3, "disagree": 0}, "on_each_pair's_order": {"agree": 3, "disagree": 0}, "mean_difference": -0.36, "mean_absolute_difference_as_percent_of_the_mean_size": 14.2, "mean_absolute_difference_in_changes_between_members_as_percent_of_their_mean_size": 7.4}}}, {"quantity": "the formation energy of charge +1, in eV, with atoms exchanged with their elements and the Fermi level at the valence edge that each member names", "methods_and_checks": [{"for": ["0%: interstitial H, 4.8 Å into the amorphous SiO₂ from interface 1, Si(001) under SiO₂ (started beside O153), from the valence edge of Si"], "about": "Plane-wave PAW DFT, with waves that fade out about a cutoff of 510 eV and end at 561, the one k-point (¼, ¼, ¼) and 0.01 eV of Gaussian smearing. The meta-GGA r²SCAN and the screened hybrid HSE06 each relaxed all the atoms, at a fixed lattice. Each cell is a periodic stack of 200 to 350 atoms or so, and a charge's images are corrected for in a model of layered dielectrics. Each charge has the lowest form that a search found near that site with the charge kept at the defect. Where a level lies outside the stack's gap, one of its charges is only metastable, and may lie several eV over a form that gives its carrier to the bands. A layer's band edges are calculated apart, in the same functional on a k-mesh, and lined up by the potential at its inner atoms. They are the bulk material's, and lack a thin layer's confinement, though a monolayer's are those of the lone sheet. A crystal's have r²SCAN's shift from spin–orbit coupling, which nothing else has, and a glass's lie in the tails of its bands. Against 10 measured levels of dangling bonds at Si and SiC under SiO₂, HSE06 was 0.58 eV off on average (28% of the gap). That failed our check, as it did no better between like cases than predicting no change. On Si its +1/0 levels were on average 0.31 eV too low (28%), and its 0/−1 levels 0.13 eV too high (12%). On SiC those of a C adatom over a second-layer C, which may not be the measured centre, were 2.01 eV too high (62%). Against 46 measured levels of main-group defects in bulk crystals, placed in the middle of such stacks' channels, HSE06 gave a value for 43, and was 0.13 eV off on average (7% of the gap). That missed our marks, but beat predicting no change between like cases. Against 24 measured levels of transition metals placed likewise, HSE06 was 0.18 eV off on average (13% of the gap). That passed our check. Against 9 measured levels in insulators, which are less surely assigned, HSE06 gave a value for 7, and was 0.54 eV off on average (8% of the insulator's calculated gap), mostly too low. That missed our marks, but beat predicting no change between like cases. Against 36 measured valence offsets at insulators, HSE06 was 0.73 eV off on average (36% of their size), mostly too low. That missed our marks, but beat predicting no change between like cases. HSE06's isotropic hyperfine couplings were a median of 22% from 9 measured ones. That missed our marks, but beat predicting no change between like cases. On SiO₂ on Si(001) (model 3): The disorder of so small a cell leaves a built-in field of about 0.5 V/nm in the film, in HSE06, which shifts its levels with depth."}, {"for": ["25%: interstitial H, 4.8 Å into the amorphous SiO₂ from interface 1, strained Si₀.₇₅Ge₀.₂₅(001) under SiO₂ (started beside O153), from the valence edge of Si₀.₇₅Ge₀.₂₅"], "about": "Plane-wave PAW DFT, with waves that fade out about a cutoff of 510 eV and end at 561, the one k-point (¼, ¼, ¼) and 0.01 eV of Gaussian smearing. The meta-GGA r²SCAN and the screened hybrid HSE06 each relaxed all the atoms, at a fixed lattice. Each cell is a periodic stack of 200 to 350 atoms or so, and a charge's images are corrected for in a model of layered dielectrics. Each charge has the lowest form that a search found near that site with the charge kept at the defect. Where a level lies outside the stack's gap, one of its charges is only metastable, and may lie several eV over a form that gives its carrier to the bands. A layer's band edges are calculated apart, in the same functional on a k-mesh, and lined up by the potential at its inner atoms. They are the bulk material's, and lack a thin layer's confinement, though a monolayer's are those of the lone sheet. A crystal's have r²SCAN's shift from spin–orbit coupling, which nothing else has, and a glass's lie in the tails of its bands. Against 10 measured levels of dangling bonds at Si and SiC under SiO₂, HSE06 was 0.58 eV off on average (28% of the gap). That failed our check, as it did no better between like cases than predicting no change. On Si its +1/0 levels were on average 0.31 eV too low (28%), and its 0/−1 levels 0.13 eV too high (12%). On SiC those of a C adatom over a second-layer C, which may not be the measured centre, were 2.01 eV too high (62%). Against 46 measured levels of main-group defects in bulk crystals, placed in the middle of such stacks' channels, HSE06 gave a value for 43, and was 0.13 eV off on average (7% of the gap). That missed our marks, but beat predicting no change between like cases. Against 24 measured levels of transition metals placed likewise, HSE06 was 0.18 eV off on average (13% of the gap). That passed our check. Against 9 measured levels in insulators, which are less surely assigned, HSE06 gave a value for 7, and was 0.54 eV off on average (8% of the insulator's calculated gap), mostly too low. That missed our marks, but beat predicting no change between like cases. Against 36 measured valence offsets at insulators, HSE06 was 0.73 eV off on average (36% of their size), mostly too low. That missed our marks, but beat predicting no change between like cases. HSE06's isotropic hyperfine couplings were a median of 22% from 9 measured ones. That missed our marks, but beat predicting no change between like cases. On SiO₂ on strained Si₀.₇₅Ge₀.₂₅(001): The disorder of so small a cell leaves a built-in field of about 0.5 V/nm in the film, in HSE06, which shifts its levels with depth. The alloy's order has two planes of pure Si and two of half Ge in turn, which a trend with depth will follow. The three planes beside interface 2 have no Ge."}, {"for": ["50%: interstitial H, 4.8 Å into the amorphous SiO₂ from interface 1, strained Si₀.₅Ge₀.₅(001) under SiO₂ (started beside O153), from the valence edge of Si₀.₅Ge₀.₅"], "about": "Plane-wave PAW DFT, with waves that fade out about a cutoff of 510 eV and end at 561, the one k-point (¼, ¼, ¼) and 0.01 eV of Gaussian smearing. The meta-GGA r²SCAN and the screened hybrid HSE06 each relaxed all the atoms, at a fixed lattice. Each cell is a periodic stack of 200 to 350 atoms or so, and a charge's images are corrected for in a model of layered dielectrics. Each charge has the lowest form that a search found near that site with the charge kept at the defect. Where a level lies outside the stack's gap, one of its charges is only metastable, and may lie several eV over a form that gives its carrier to the bands. A layer's band edges are calculated apart, in the same functional on a k-mesh, and lined up by the potential at its inner atoms. They are the bulk material's, and lack a thin layer's confinement, though a monolayer's are those of the lone sheet. A crystal's have r²SCAN's shift from spin–orbit coupling, which nothing else has, and a glass's lie in the tails of its bands. Against 10 measured levels of dangling bonds at Si and SiC under SiO₂, HSE06 was 0.58 eV off on average (28% of the gap). That failed our check, as it did no better between like cases than predicting no change. On Si its +1/0 levels were on average 0.31 eV too low (28%), and its 0/−1 levels 0.13 eV too high (12%). On SiC those of a C adatom over a second-layer C, which may not be the measured centre, were 2.01 eV too high (62%). Against 46 measured levels of main-group defects in bulk crystals, placed in the middle of such stacks' channels, HSE06 gave a value for 43, and was 0.13 eV off on average (7% of the gap). That missed our marks, but beat predicting no change between like cases. Against 24 measured levels of transition metals placed likewise, HSE06 was 0.18 eV off on average (13% of the gap). That passed our check. Against 9 measured levels in insulators, which are less surely assigned, HSE06 gave a value for 7, and was 0.54 eV off on average (8% of the insulator's calculated gap), mostly too low. That missed our marks, but beat predicting no change between like cases. Against 36 measured valence offsets at insulators, HSE06 was 0.73 eV off on average (36% of their size), mostly too low. That missed our marks, but beat predicting no change between like cases. HSE06's isotropic hyperfine couplings were a median of 22% from 9 measured ones. That missed our marks, but beat predicting no change between like cases. On SiO₂ on strained Si₀.₅Ge₀.₅(001): The disorder of so small a cell leaves a built-in field of about 0.5 V/nm in the film, in HSE06, which shifts its levels with depth."}], "members": [{"member": "0%: interstitial H, 4.8 Å into the amorphous SiO₂ from interface 1, Si(001) under SiO₂ (started beside O153), from the valence edge of Si", "HSE06": 0.81, "HISS": 0.68, "r²SCAN": 1.14}, {"member": "25%: interstitial H, 4.8 Å into the amorphous SiO₂ from interface 1, strained Si₀.₇₅Ge₀.₂₅(001) under SiO₂ (started beside O153), from the valence edge of Si₀.₇₅Ge₀.₂₅", "HSE06": 1.12, "HISS": 1.01, "r²SCAN": 1.43}, {"member": "50%: interstitial H, 4.8 Å into the amorphous SiO₂ from interface 1, strained Si₀.₅Ge₀.₅(001) under SiO₂ (started beside O153), from the valence edge of Si₀.₅Ge₀.₅", "HSE06": 1.37, "HISS": 1.28, "r²SCAN": 1.67}], "agreement": {"margin": 0.05, "all methods": {"on_each_member's_sign": {"agree": 3, "disagree": 0}, "on_each_pair's_order": {"agree": 3, "disagree": 0}}, "HISS against HSE06": {"on_each_member's_sign": {"agree": 3, "disagree": 0}, "on_each_pair's_order": {"agree": 3, "disagree": 0}, "mean_difference": -0.11, "mean_absolute_difference_as_percent_of_the_mean_size": 10.0, "mean_absolute_difference_in_changes_between_members_as_percent_of_their_mean_size": 7.1}, "r²SCAN against HSE06": {"on_each_member's_sign": {"agree": 3, "disagree": 0}, "on_each_pair's_order": {"agree": 3, "disagree": 0}, "mean_difference": 0.313, "mean_absolute_difference_as_percent_of_the_mean_size": 28.5, "mean_absolute_difference_in_changes_between_members_as_percent_of_their_mean_size": 5.4}}}, {"quantity": "the formation energy of charge 0, in eV, with atoms exchanged with their elements", "methods_and_checks": [{"for": ["0%: interstitial H, 5.6 Å into the amorphous SiO₂ from interface 1, Si(001) under SiO₂ (started beside O153), from the valence edge of Si"], "about": "Plane-wave PAW DFT, with waves that fade out about a cutoff of 510 eV and end at 561, the one k-point (¼, ¼, ¼) and 0.01 eV of Gaussian smearing. The meta-GGA r²SCAN and the screened hybrid HSE06 each relaxed all the atoms, at a fixed lattice. Each cell is a periodic stack of 200 to 350 atoms or so, and a charge's images are corrected for in a model of layered dielectrics. Each charge has the lowest form that a search found near that site with the charge kept at the defect. Where a level lies outside the stack's gap, one of its charges is only metastable, and may lie several eV over a form that gives its carrier to the bands. A layer's band edges are calculated apart, in the same functional on a k-mesh, and lined up by the potential at its inner atoms. They are the bulk material's, and lack a thin layer's confinement, though a monolayer's are those of the lone sheet. A crystal's have r²SCAN's shift from spin–orbit coupling, which nothing else has, and a glass's lie in the tails of its bands. Against 10 measured levels of dangling bonds at Si and SiC under SiO₂, HSE06 was 0.58 eV off on average (28% of the gap). That failed our check, as it did no better between like cases than predicting no change. On Si its +1/0 levels were on average 0.31 eV too low (28%), and its 0/−1 levels 0.13 eV too high (12%). On SiC those of a C adatom over a second-layer C, which may not be the measured centre, were 2.01 eV too high (62%). Against 46 measured levels of main-group defects in bulk crystals, placed in the middle of such stacks' channels, HSE06 gave a value for 43, and was 0.13 eV off on average (7% of the gap). That missed our marks, but beat predicting no change between like cases. Against 24 measured levels of transition metals placed likewise, HSE06 was 0.18 eV off on average (13% of the gap). That passed our check. Against 9 measured levels in insulators, which are less surely assigned, HSE06 gave a value for 7, and was 0.54 eV off on average (8% of the insulator's calculated gap), mostly too low. That missed our marks, but beat predicting no change between like cases. Against 36 measured valence offsets at insulators, HSE06 was 0.73 eV off on average (36% of their size), mostly too low. That missed our marks, but beat predicting no change between like cases. HSE06's isotropic hyperfine couplings were a median of 22% from 9 measured ones. That missed our marks, but beat predicting no change between like cases. On SiO₂ on Si(001) (model 3): The disorder of so small a cell leaves a built-in field of about 0.5 V/nm in the film, in HSE06, which shifts its levels with depth."}, {"for": ["25%: interstitial H, 5.6 Å into the amorphous SiO₂ from interface 1, strained Si₀.₇₅Ge₀.₂₅(001) under SiO₂ (started beside O153), from the valence edge of Si₀.₇₅Ge₀.₂₅"], "about": "Plane-wave PAW DFT, with waves that fade out about a cutoff of 510 eV and end at 561, the one k-point (¼, ¼, ¼) and 0.01 eV of Gaussian smearing. The meta-GGA r²SCAN and the screened hybrid HSE06 each relaxed all the atoms, at a fixed lattice. Each cell is a periodic stack of 200 to 350 atoms or so, and a charge's images are corrected for in a model of layered dielectrics. Each charge has the lowest form that a search found near that site with the charge kept at the defect. Where a level lies outside the stack's gap, one of its charges is only metastable, and may lie several eV over a form that gives its carrier to the bands. A layer's band edges are calculated apart, in the same functional on a k-mesh, and lined up by the potential at its inner atoms. They are the bulk material's, and lack a thin layer's confinement, though a monolayer's are those of the lone sheet. A crystal's have r²SCAN's shift from spin–orbit coupling, which nothing else has, and a glass's lie in the tails of its bands. Against 10 measured levels of dangling bonds at Si and SiC under SiO₂, HSE06 was 0.58 eV off on average (28% of the gap). That failed our check, as it did no better between like cases than predicting no change. On Si its +1/0 levels were on average 0.31 eV too low (28%), and its 0/−1 levels 0.13 eV too high (12%). On SiC those of a C adatom over a second-layer C, which may not be the measured centre, were 2.01 eV too high (62%). Against 46 measured levels of main-group defects in bulk crystals, placed in the middle of such stacks' channels, HSE06 gave a value for 43, and was 0.13 eV off on average (7% of the gap). That missed our marks, but beat predicting no change between like cases. Against 24 measured levels of transition metals placed likewise, HSE06 was 0.18 eV off on average (13% of the gap). That passed our check. Against 9 measured levels in insulators, which are less surely assigned, HSE06 gave a value for 7, and was 0.54 eV off on average (8% of the insulator's calculated gap), mostly too low. That missed our marks, but beat predicting no change between like cases. Against 36 measured valence offsets at insulators, HSE06 was 0.73 eV off on average (36% of their size), mostly too low. That missed our marks, but beat predicting no change between like cases. HSE06's isotropic hyperfine couplings were a median of 22% from 9 measured ones. That missed our marks, but beat predicting no change between like cases. On SiO₂ on strained Si₀.₇₅Ge₀.₂₅(001): The disorder of so small a cell leaves a built-in field of about 0.5 V/nm in the film, in HSE06, which shifts its levels with depth. The alloy's order has two planes of pure Si and two of half Ge in turn, which a trend with depth will follow. The three planes beside interface 2 have no Ge."}, {"for": ["50%: interstitial H, 5.6 Å into the amorphous SiO₂ from interface 1, strained Si₀.₅Ge₀.₅(001) under SiO₂ (started beside O153), from the valence edge of Si₀.₅Ge₀.₅"], "about": "Plane-wave PAW DFT, with waves that fade out about a cutoff of 510 eV and end at 561, the one k-point (¼, ¼, ¼) and 0.01 eV of Gaussian smearing. The meta-GGA r²SCAN and the screened hybrid HSE06 each relaxed all the atoms, at a fixed lattice. Each cell is a periodic stack of 200 to 350 atoms or so, and a charge's images are corrected for in a model of layered dielectrics. Each charge has the lowest form that a search found near that site with the charge kept at the defect. Where a level lies outside the stack's gap, one of its charges is only metastable, and may lie several eV over a form that gives its carrier to the bands. A layer's band edges are calculated apart, in the same functional on a k-mesh, and lined up by the potential at its inner atoms. They are the bulk material's, and lack a thin layer's confinement, though a monolayer's are those of the lone sheet. A crystal's have r²SCAN's shift from spin–orbit coupling, which nothing else has, and a glass's lie in the tails of its bands. Against 10 measured levels of dangling bonds at Si and SiC under SiO₂, HSE06 was 0.58 eV off on average (28% of the gap). That failed our check, as it did no better between like cases than predicting no change. On Si its +1/0 levels were on average 0.31 eV too low (28%), and its 0/−1 levels 0.13 eV too high (12%). On SiC those of a C adatom over a second-layer C, which may not be the measured centre, were 2.01 eV too high (62%). Against 46 measured levels of main-group defects in bulk crystals, placed in the middle of such stacks' channels, HSE06 gave a value for 43, and was 0.13 eV off on average (7% of the gap). That missed our marks, but beat predicting no change between like cases. Against 24 measured levels of transition metals placed likewise, HSE06 was 0.18 eV off on average (13% of the gap). That passed our check. Against 9 measured levels in insulators, which are less surely assigned, HSE06 gave a value for 7, and was 0.54 eV off on average (8% of the insulator's calculated gap), mostly too low. That missed our marks, but beat predicting no change between like cases. Against 36 measured valence offsets at insulators, HSE06 was 0.73 eV off on average (36% of their size), mostly too low. That missed our marks, but beat predicting no change between like cases. HSE06's isotropic hyperfine couplings were a median of 22% from 9 measured ones. That missed our marks, but beat predicting no change between like cases. On SiO₂ on strained Si₀.₅Ge₀.₅(001): The disorder of so small a cell leaves a built-in field of about 0.5 V/nm in the film, in HSE06, which shifts its levels with depth."}], "members": [{"member": "0%: interstitial H, 5.6 Å into the amorphous SiO₂ from interface 1, Si(001) under SiO₂ (started beside O153), from the valence edge of Si"}, {"member": "25%: interstitial H, 5.6 Å into the amorphous SiO₂ from interface 1, strained Si₀.₇₅Ge₀.₂₅(001) under SiO₂ (started beside O153), from the valence edge of Si₀.₇₅Ge₀.₂₅", "HSE06": 2.48}, {"member": "50%: interstitial H, 5.6 Å into the amorphous SiO₂ from interface 1, strained Si₀.₅Ge₀.₅(001) under SiO₂ (started beside O153), from the valence edge of Si₀.₅Ge₀.₅", "HSE06": 2.48}]}, {"quantity": "the level +1/0, in eV over the valence edge that each member names", "methods_and_checks": [{"for": ["0%: interstitial H, in charge +1, 4.8 Å into the amorphous SiO₂ from interface 1, Si(001) under SiO₂; in charge 0, 5.6 Å into the amorphous SiO₂ from interface 1, Si(001) under SiO₂ (started beside O153), from the valence edge of Si"], "about": "Plane-wave PAW DFT, with waves that fade out about a cutoff of 510 eV and end at 561, the one k-point (¼, ¼, ¼) and 0.01 eV of Gaussian smearing. The meta-GGA r²SCAN and the screened hybrid HSE06 each relaxed all the atoms, at a fixed lattice. Each cell is a periodic stack of 200 to 350 atoms or so, and a charge's images are corrected for in a model of layered dielectrics. Each charge has the lowest form that a search found near that site with the charge kept at the defect. Where a level lies outside the stack's gap, one of its charges is only metastable, and may lie several eV over a form that gives its carrier to the bands. A layer's band edges are calculated apart, in the same functional on a k-mesh, and lined up by the potential at its inner atoms. They are the bulk material's, and lack a thin layer's confinement, though a monolayer's are those of the lone sheet. A crystal's have r²SCAN's shift from spin–orbit coupling, which nothing else has, and a glass's lie in the tails of its bands. Against 10 measured levels of dangling bonds at Si and SiC under SiO₂, HSE06 was 0.58 eV off on average (28% of the gap). That failed our check, as it did no better between like cases than predicting no change. On Si its +1/0 levels were on average 0.31 eV too low (28%), and its 0/−1 levels 0.13 eV too high (12%). On SiC those of a C adatom over a second-layer C, which may not be the measured centre, were 2.01 eV too high (62%). Against 46 measured levels of main-group defects in bulk crystals, placed in the middle of such stacks' channels, HSE06 gave a value for 43, and was 0.13 eV off on average (7% of the gap). That missed our marks, but beat predicting no change between like cases. Against 24 measured levels of transition metals placed likewise, HSE06 was 0.18 eV off on average (13% of the gap). That passed our check. Against 9 measured levels in insulators, which are less surely assigned, HSE06 gave a value for 7, and was 0.54 eV off on average (8% of the insulator's calculated gap), mostly too low. That missed our marks, but beat predicting no change between like cases. Against 36 measured valence offsets at insulators, HSE06 was 0.73 eV off on average (36% of their size), mostly too low. That missed our marks, but beat predicting no change between like cases. HSE06's isotropic hyperfine couplings were a median of 22% from 9 measured ones. That missed our marks, but beat predicting no change between like cases. On SiO₂ on Si(001) (model 3): The disorder of so small a cell leaves a built-in field of about 0.5 V/nm in the film, in HSE06, which shifts its levels with depth."}, {"for": ["25%: interstitial H, in charge +1, 4.8 Å into the amorphous SiO₂ from interface 1, strained Si₀.₇₅Ge₀.₂₅(001) under SiO₂; in charge 0, 5.6 Å into the amorphous SiO₂ from interface 1, strained Si₀.₇₅Ge₀.₂₅(001) under SiO₂ (started beside O153), from the valence edge of Si₀.₇₅Ge₀.₂₅"], "about": "Plane-wave PAW DFT, with waves that fade out about a cutoff of 510 eV and end at 561, the one k-point (¼, ¼, ¼) and 0.01 eV of Gaussian smearing. The meta-GGA r²SCAN and the screened hybrid HSE06 each relaxed all the atoms, at a fixed lattice. Each cell is a periodic stack of 200 to 350 atoms or so, and a charge's images are corrected for in a model of layered dielectrics. Each charge has the lowest form that a search found near that site with the charge kept at the defect. Where a level lies outside the stack's gap, one of its charges is only metastable, and may lie several eV over a form that gives its carrier to the bands. A layer's band edges are calculated apart, in the same functional on a k-mesh, and lined up by the potential at its inner atoms. They are the bulk material's, and lack a thin layer's confinement, though a monolayer's are those of the lone sheet. A crystal's have r²SCAN's shift from spin–orbit coupling, which nothing else has, and a glass's lie in the tails of its bands. Against 10 measured levels of dangling bonds at Si and SiC under SiO₂, HSE06 was 0.58 eV off on average (28% of the gap). That failed our check, as it did no better between like cases than predicting no change. On Si its +1/0 levels were on average 0.31 eV too low (28%), and its 0/−1 levels 0.13 eV too high (12%). On SiC those of a C adatom over a second-layer C, which may not be the measured centre, were 2.01 eV too high (62%). Against 46 measured levels of main-group defects in bulk crystals, placed in the middle of such stacks' channels, HSE06 gave a value for 43, and was 0.13 eV off on average (7% of the gap). That missed our marks, but beat predicting no change between like cases. Against 24 measured levels of transition metals placed likewise, HSE06 was 0.18 eV off on average (13% of the gap). That passed our check. Against 9 measured levels in insulators, which are less surely assigned, HSE06 gave a value for 7, and was 0.54 eV off on average (8% of the insulator's calculated gap), mostly too low. That missed our marks, but beat predicting no change between like cases. Against 36 measured valence offsets at insulators, HSE06 was 0.73 eV off on average (36% of their size), mostly too low. That missed our marks, but beat predicting no change between like cases. HSE06's isotropic hyperfine couplings were a median of 22% from 9 measured ones. That missed our marks, but beat predicting no change between like cases. On SiO₂ on strained Si₀.₇₅Ge₀.₂₅(001): The disorder of so small a cell leaves a built-in field of about 0.5 V/nm in the film, in HSE06, which shifts its levels with depth. The alloy's order has two planes of pure Si and two of half Ge in turn, which a trend with depth will follow. The three planes beside interface 2 have no Ge."}, {"for": ["50%: interstitial H, in charge +1, 4.8 Å into the amorphous SiO₂ from interface 1, strained Si₀.₅Ge₀.₅(001) under SiO₂; in charge 0, 5.6 Å into the amorphous SiO₂ from interface 1, strained Si₀.₅Ge₀.₅(001) under SiO₂ (started beside O153), from the valence edge of Si₀.₅Ge₀.₅"], "about": "Plane-wave PAW DFT, with waves that fade out about a cutoff of 510 eV and end at 561, the one k-point (¼, ¼, ¼) and 0.01 eV of Gaussian smearing. The meta-GGA r²SCAN and the screened hybrid HSE06 each relaxed all the atoms, at a fixed lattice. Each cell is a periodic stack of 200 to 350 atoms or so, and a charge's images are corrected for in a model of layered dielectrics. Each charge has the lowest form that a search found near that site with the charge kept at the defect. Where a level lies outside the stack's gap, one of its charges is only metastable, and may lie several eV over a form that gives its carrier to the bands. A layer's band edges are calculated apart, in the same functional on a k-mesh, and lined up by the potential at its inner atoms. They are the bulk material's, and lack a thin layer's confinement, though a monolayer's are those of the lone sheet. A crystal's have r²SCAN's shift from spin–orbit coupling, which nothing else has, and a glass's lie in the tails of its bands. Against 10 measured levels of dangling bonds at Si and SiC under SiO₂, HSE06 was 0.58 eV off on average (28% of the gap). That failed our check, as it did no better between like cases than predicting no change. On Si its +1/0 levels were on average 0.31 eV too low (28%), and its 0/−1 levels 0.13 eV too high (12%). On SiC those of a C adatom over a second-layer C, which may not be the measured centre, were 2.01 eV too high (62%). Against 46 measured levels of main-group defects in bulk crystals, placed in the middle of such stacks' channels, HSE06 gave a value for 43, and was 0.13 eV off on average (7% of the gap). That missed our marks, but beat predicting no change between like cases. Against 24 measured levels of transition metals placed likewise, HSE06 was 0.18 eV off on average (13% of the gap). That passed our check. Against 9 measured levels in insulators, which are less surely assigned, HSE06 gave a value for 7, and was 0.54 eV off on average (8% of the insulator's calculated gap), mostly too low. That missed our marks, but beat predicting no change between like cases. Against 36 measured valence offsets at insulators, HSE06 was 0.73 eV off on average (36% of their size), mostly too low. That missed our marks, but beat predicting no change between like cases. HSE06's isotropic hyperfine couplings were a median of 22% from 9 measured ones. That missed our marks, but beat predicting no change between like cases. On SiO₂ on strained Si₀.₅Ge₀.₅(001): The disorder of so small a cell leaves a built-in field of about 0.5 V/nm in the film, in HSE06, which shifts its levels with depth."}], "members": [{"member": "0%: interstitial H, in charge +1, 4.8 Å into the amorphous SiO₂ from interface 1, Si(001) under SiO₂; in charge 0, 5.6 Å into the amorphous SiO₂ from interface 1, Si(001) under SiO₂ (started beside O153), from the valence edge of Si", "note": "In HSE06 these two charges are never the lowest together. "}, {"member": "25%: interstitial H, in charge +1, 4.8 Å into the amorphous SiO₂ from interface 1, strained Si₀.₇₅Ge₀.₂₅(001) under SiO₂; in charge 0, 5.6 Å into the amorphous SiO₂ from interface 1, strained Si₀.₇₅Ge₀.₂₅(001) under SiO₂ (started beside O153), from the valence edge of Si₀.₇₅Ge₀.₂₅", "note": "In HSE06 these two charges are never the lowest together.", "HSE06": 1.36, "HISS": 1.43, "TASK": 0.94, "r²SCAN": 0.95}, {"member": "50%: interstitial H, in charge +1, 4.8 Å into the amorphous SiO₂ from interface 1, strained Si₀.₅Ge₀.₅(001) under SiO₂; in charge 0, 5.6 Å into the amorphous SiO₂ from interface 1, strained Si₀.₅Ge₀.₅(001) under SiO₂ (started beside O153), from the valence edge of Si₀.₅Ge₀.₅", "note": "In HSE06 these two charges are never the lowest together.", "HSE06": 1.11, "HISS": 1.16, "TASK": 0.7, "r²SCAN": 0.72}]}, {"quantity": "the level +1/−1, in eV over the valence edge that each member names", "methods_and_checks": [{"for": ["0%: interstitial H, in charge +1, 4.8 Å into the amorphous SiO₂ from interface 1, Si(001) under SiO₂; in charge −1, 4.5 Å into the amorphous SiO₂ from interface 1, Si(001) under SiO₂ (started beside O153), from the valence edge of Si"], "about": "Plane-wave PAW DFT, with waves that fade out about a cutoff of 510 eV and end at 561, the one k-point (¼, ¼, ¼) and 0.01 eV of Gaussian smearing. The meta-GGA r²SCAN and the screened hybrid HSE06 each relaxed all the atoms, at a fixed lattice. Each cell is a periodic stack of 200 to 350 atoms or so, and a charge's images are corrected for in a model of layered dielectrics. Each charge has the lowest form that a search found near that site with the charge kept at the defect. Where a level lies outside the stack's gap, one of its charges is only metastable, and may lie several eV over a form that gives its carrier to the bands. A layer's band edges are calculated apart, in the same functional on a k-mesh, and lined up by the potential at its inner atoms. They are the bulk material's, and lack a thin layer's confinement, though a monolayer's are those of the lone sheet. A crystal's have r²SCAN's shift from spin–orbit coupling, which nothing else has, and a glass's lie in the tails of its bands. Against 10 measured levels of dangling bonds at Si and SiC under SiO₂, HSE06 was 0.58 eV off on average (28% of the gap). That failed our check, as it did no better between like cases than predicting no change. On Si its +1/0 levels were on average 0.31 eV too low (28%), and its 0/−1 levels 0.13 eV too high (12%). On SiC those of a C adatom over a second-layer C, which may not be the measured centre, were 2.01 eV too high (62%). Against 46 measured levels of main-group defects in bulk crystals, placed in the middle of such stacks' channels, HSE06 gave a value for 43, and was 0.13 eV off on average (7% of the gap). That missed our marks, but beat predicting no change between like cases. Against 24 measured levels of transition metals placed likewise, HSE06 was 0.18 eV off on average (13% of the gap). That passed our check. Against 9 measured levels in insulators, which are less surely assigned, HSE06 gave a value for 7, and was 0.54 eV off on average (8% of the insulator's calculated gap), mostly too low. That missed our marks, but beat predicting no change between like cases. Against 36 measured valence offsets at insulators, HSE06 was 0.73 eV off on average (36% of their size), mostly too low. That missed our marks, but beat predicting no change between like cases. HSE06's isotropic hyperfine couplings were a median of 22% from 9 measured ones. That missed our marks, but beat predicting no change between like cases. On SiO₂ on Si(001) (model 3): The disorder of so small a cell leaves a built-in field of about 0.5 V/nm in the film, in HSE06, which shifts its levels with depth."}, {"for": ["25%: interstitial H, in charge +1, 4.8 Å into the amorphous SiO₂ from interface 1, strained Si₀.₇₅Ge₀.₂₅(001) under SiO₂; in charge −1, 4.5 Å into the amorphous SiO₂ from interface 1, strained Si₀.₇₅Ge₀.₂₅(001) under SiO₂ (started beside O153), from the valence edge of Si₀.₇₅Ge₀.₂₅"], "about": "Plane-wave PAW DFT, with waves that fade out about a cutoff of 510 eV and end at 561, the one k-point (¼, ¼, ¼) and 0.01 eV of Gaussian smearing. The meta-GGA r²SCAN and the screened hybrid HSE06 each relaxed all the atoms, at a fixed lattice. Each cell is a periodic stack of 200 to 350 atoms or so, and a charge's images are corrected for in a model of layered dielectrics. Each charge has the lowest form that a search found near that site with the charge kept at the defect. Where a level lies outside the stack's gap, one of its charges is only metastable, and may lie several eV over a form that gives its carrier to the bands. A layer's band edges are calculated apart, in the same functional on a k-mesh, and lined up by the potential at its inner atoms. They are the bulk material's, and lack a thin layer's confinement, though a monolayer's are those of the lone sheet. A crystal's have r²SCAN's shift from spin–orbit coupling, which nothing else has, and a glass's lie in the tails of its bands. Against 10 measured levels of dangling bonds at Si and SiC under SiO₂, HSE06 was 0.58 eV off on average (28% of the gap). That failed our check, as it did no better between like cases than predicting no change. On Si its +1/0 levels were on average 0.31 eV too low (28%), and its 0/−1 levels 0.13 eV too high (12%). On SiC those of a C adatom over a second-layer C, which may not be the measured centre, were 2.01 eV too high (62%). Against 46 measured levels of main-group defects in bulk crystals, placed in the middle of such stacks' channels, HSE06 gave a value for 43, and was 0.13 eV off on average (7% of the gap). That missed our marks, but beat predicting no change between like cases. Against 24 measured levels of transition metals placed likewise, HSE06 was 0.18 eV off on average (13% of the gap). That passed our check. Against 9 measured levels in insulators, which are less surely assigned, HSE06 gave a value for 7, and was 0.54 eV off on average (8% of the insulator's calculated gap), mostly too low. That missed our marks, but beat predicting no change between like cases. Against 36 measured valence offsets at insulators, HSE06 was 0.73 eV off on average (36% of their size), mostly too low. That missed our marks, but beat predicting no change between like cases. HSE06's isotropic hyperfine couplings were a median of 22% from 9 measured ones. That missed our marks, but beat predicting no change between like cases. On SiO₂ on strained Si₀.₇₅Ge₀.₂₅(001): The disorder of so small a cell leaves a built-in field of about 0.5 V/nm in the film, in HSE06, which shifts its levels with depth. The alloy's order has two planes of pure Si and two of half Ge in turn, which a trend with depth will follow. The three planes beside interface 2 have no Ge."}, {"for": ["50%: interstitial H, in charge +1, 4.8 Å into the amorphous SiO₂ from interface 1, strained Si₀.₅Ge₀.₅(001) under SiO₂; in charge −1, 4.5 Å into the amorphous SiO₂ from interface 1, strained Si₀.₅Ge₀.₅(001) under SiO₂ (started beside O153), from the valence edge of Si₀.₅Ge₀.₅"], "about": "Plane-wave PAW DFT, with waves that fade out about a cutoff of 510 eV and end at 561, the one k-point (¼, ¼, ¼) and 0.01 eV of Gaussian smearing. The meta-GGA r²SCAN and the screened hybrid HSE06 each relaxed all the atoms, at a fixed lattice. Each cell is a periodic stack of 200 to 350 atoms or so, and a charge's images are corrected for in a model of layered dielectrics. Each charge has the lowest form that a search found near that site with the charge kept at the defect. Where a level lies outside the stack's gap, one of its charges is only metastable, and may lie several eV over a form that gives its carrier to the bands. A layer's band edges are calculated apart, in the same functional on a k-mesh, and lined up by the potential at its inner atoms. They are the bulk material's, and lack a thin layer's confinement, though a monolayer's are those of the lone sheet. A crystal's have r²SCAN's shift from spin–orbit coupling, which nothing else has, and a glass's lie in the tails of its bands. Against 10 measured levels of dangling bonds at Si and SiC under SiO₂, HSE06 was 0.58 eV off on average (28% of the gap). That failed our check, as it did no better between like cases than predicting no change. On Si its +1/0 levels were on average 0.31 eV too low (28%), and its 0/−1 levels 0.13 eV too high (12%). On SiC those of a C adatom over a second-layer C, which may not be the measured centre, were 2.01 eV too high (62%). Against 46 measured levels of main-group defects in bulk crystals, placed in the middle of such stacks' channels, HSE06 gave a value for 43, and was 0.13 eV off on average (7% of the gap). That missed our marks, but beat predicting no change between like cases. Against 24 measured levels of transition metals placed likewise, HSE06 was 0.18 eV off on average (13% of the gap). That passed our check. Against 9 measured levels in insulators, which are less surely assigned, HSE06 gave a value for 7, and was 0.54 eV off on average (8% of the insulator's calculated gap), mostly too low. That missed our marks, but beat predicting no change between like cases. Against 36 measured valence offsets at insulators, HSE06 was 0.73 eV off on average (36% of their size), mostly too low. That missed our marks, but beat predicting no change between like cases. HSE06's isotropic hyperfine couplings were a median of 22% from 9 measured ones. That missed our marks, but beat predicting no change between like cases. On SiO₂ on strained Si₀.₅Ge₀.₅(001): The disorder of so small a cell leaves a built-in field of about 0.5 V/nm in the film, in HSE06, which shifts its levels with depth."}], "members": [{"member": "0%: interstitial H, in charge +1, 4.8 Å into the amorphous SiO₂ from interface 1, Si(001) under SiO₂; in charge −1, 4.5 Å into the amorphous SiO₂ from interface 1, Si(001) under SiO₂ (started beside O153), from the valence edge of Si", "HSE06": 1.0, "HISS": 1.23, "TASK": 0.5, "r²SCAN": 0.64}, {"member": "25%: interstitial H, in charge +1, 4.8 Å into the amorphous SiO₂ from interface 1, strained Si₀.₇₅Ge₀.₂₅(001) under SiO₂; in charge −1, 4.5 Å into the amorphous SiO₂ from interface 1, strained Si₀.₇₅Ge₀.₂₅(001) under SiO₂ (started beside O153), from the valence edge of Si₀.₇₅Ge₀.₂₅", "HSE06": 0.7, "HISS": 0.91, "TASK": 0.21, "r²SCAN": 0.37}, {"member": "50%: interstitial H, in charge +1, 4.8 Å into the amorphous SiO₂ from interface 1, strained Si₀.₅Ge₀.₅(001) under SiO₂; in charge −1, 4.5 Å into the amorphous SiO₂ from interface 1, strained Si₀.₅Ge₀.₅(001) under SiO₂ (started beside O153), from the valence edge of Si₀.₅Ge₀.₅", "HSE06": 0.45, "HISS": 0.64, "TASK": -0.02, "r²SCAN": 0.13}], "agreement": {"margin": 0.05, "HISS against HSE06": {"on_each_member's_sign": {"agree": 3, "disagree": 0}, "on_each_pair's_order": {"agree": 3, "disagree": 0}, "mean_difference": 0.21, "mean_absolute_difference_as_percent_of_the_mean_size": 29.3, "mean_absolute_difference_in_changes_between_members_as_percent_of_their_mean_size": 7.3}, "TASK against HSE06": {"on_each_member's_sign": {"agree": 2, "disagree": 0, "too_close_to_tell": 1}, "on_each_pair's_order": {"agree": 3, "disagree": 0}, "mean_difference": -0.487, "mean_absolute_difference_as_percent_of_the_mean_size": 67.9, "mean_absolute_difference_in_changes_between_members_as_percent_of_their_mean_size": 5.5}, "r²SCAN against HSE06": {"on_each_member's_sign": {"agree": 3, "disagree": 0}, "on_each_pair's_order": {"agree": 3, "disagree": 0}, "mean_difference": -0.337, "mean_absolute_difference_as_percent_of_the_mean_size": 47.0, "mean_absolute_difference_in_changes_between_members_as_percent_of_their_mean_size": 7.3}}}, {"quantity": "the level 0/−1, in eV over the valence edge that each member names", "methods_and_checks": [{"for": ["0%: interstitial H, in charge 0, 5.6 Å into the amorphous SiO₂ from interface 1, Si(001) under SiO₂; in charge −1, 4.5 Å into the amorphous SiO₂ from interface 1, Si(001) under SiO₂ (started beside O153), from the valence edge of Si"], "about": "Plane-wave PAW DFT, with waves that fade out about a cutoff of 510 eV and end at 561, the one k-point (¼, ¼, ¼) and 0.01 eV of Gaussian smearing. The meta-GGA r²SCAN and the screened hybrid HSE06 each relaxed all the atoms, at a fixed lattice. Each cell is a periodic stack of 200 to 350 atoms or so, and a charge's images are corrected for in a model of layered dielectrics. Each charge has the lowest form that a search found near that site with the charge kept at the defect. Where a level lies outside the stack's gap, one of its charges is only metastable, and may lie several eV over a form that gives its carrier to the bands. A layer's band edges are calculated apart, in the same functional on a k-mesh, and lined up by the potential at its inner atoms. They are the bulk material's, and lack a thin layer's confinement, though a monolayer's are those of the lone sheet. A crystal's have r²SCAN's shift from spin–orbit coupling, which nothing else has, and a glass's lie in the tails of its bands. Against 10 measured levels of dangling bonds at Si and SiC under SiO₂, HSE06 was 0.58 eV off on average (28% of the gap). That failed our check, as it did no better between like cases than predicting no change. On Si its +1/0 levels were on average 0.31 eV too low (28%), and its 0/−1 levels 0.13 eV too high (12%). On SiC those of a C adatom over a second-layer C, which may not be the measured centre, were 2.01 eV too high (62%). Against 46 measured levels of main-group defects in bulk crystals, placed in the middle of such stacks' channels, HSE06 gave a value for 43, and was 0.13 eV off on average (7% of the gap). That missed our marks, but beat predicting no change between like cases. Against 24 measured levels of transition metals placed likewise, HSE06 was 0.18 eV off on average (13% of the gap). That passed our check. Against 9 measured levels in insulators, which are less surely assigned, HSE06 gave a value for 7, and was 0.54 eV off on average (8% of the insulator's calculated gap), mostly too low. That missed our marks, but beat predicting no change between like cases. Against 36 measured valence offsets at insulators, HSE06 was 0.73 eV off on average (36% of their size), mostly too low. That missed our marks, but beat predicting no change between like cases. HSE06's isotropic hyperfine couplings were a median of 22% from 9 measured ones. That missed our marks, but beat predicting no change between like cases. On SiO₂ on Si(001) (model 3): The disorder of so small a cell leaves a built-in field of about 0.5 V/nm in the film, in HSE06, which shifts its levels with depth."}, {"for": ["25%: interstitial H, in charge 0, 5.6 Å into the amorphous SiO₂ from interface 1, strained Si₀.₇₅Ge₀.₂₅(001) under SiO₂; in charge −1, 4.5 Å into the amorphous SiO₂ from interface 1, strained Si₀.₇₅Ge₀.₂₅(001) under SiO₂ (started beside O153), from the valence edge of Si₀.₇₅Ge₀.₂₅"], "about": "Plane-wave PAW DFT, with waves that fade out about a cutoff of 510 eV and end at 561, the one k-point (¼, ¼, ¼) and 0.01 eV of Gaussian smearing. The meta-GGA r²SCAN and the screened hybrid HSE06 each relaxed all the atoms, at a fixed lattice. Each cell is a periodic stack of 200 to 350 atoms or so, and a charge's images are corrected for in a model of layered dielectrics. Each charge has the lowest form that a search found near that site with the charge kept at the defect. Where a level lies outside the stack's gap, one of its charges is only metastable, and may lie several eV over a form that gives its carrier to the bands. A layer's band edges are calculated apart, in the same functional on a k-mesh, and lined up by the potential at its inner atoms. They are the bulk material's, and lack a thin layer's confinement, though a monolayer's are those of the lone sheet. A crystal's have r²SCAN's shift from spin–orbit coupling, which nothing else has, and a glass's lie in the tails of its bands. Against 10 measured levels of dangling bonds at Si and SiC under SiO₂, HSE06 was 0.58 eV off on average (28% of the gap). That failed our check, as it did no better between like cases than predicting no change. On Si its +1/0 levels were on average 0.31 eV too low (28%), and its 0/−1 levels 0.13 eV too high (12%). On SiC those of a C adatom over a second-layer C, which may not be the measured centre, were 2.01 eV too high (62%). Against 46 measured levels of main-group defects in bulk crystals, placed in the middle of such stacks' channels, HSE06 gave a value for 43, and was 0.13 eV off on average (7% of the gap). That missed our marks, but beat predicting no change between like cases. Against 24 measured levels of transition metals placed likewise, HSE06 was 0.18 eV off on average (13% of the gap). That passed our check. Against 9 measured levels in insulators, which are less surely assigned, HSE06 gave a value for 7, and was 0.54 eV off on average (8% of the insulator's calculated gap), mostly too low. That missed our marks, but beat predicting no change between like cases. Against 36 measured valence offsets at insulators, HSE06 was 0.73 eV off on average (36% of their size), mostly too low. That missed our marks, but beat predicting no change between like cases. HSE06's isotropic hyperfine couplings were a median of 22% from 9 measured ones. That missed our marks, but beat predicting no change between like cases. On SiO₂ on strained Si₀.₇₅Ge₀.₂₅(001): The disorder of so small a cell leaves a built-in field of about 0.5 V/nm in the film, in HSE06, which shifts its levels with depth. The alloy's order has two planes of pure Si and two of half Ge in turn, which a trend with depth will follow. The three planes beside interface 2 have no Ge."}, {"for": ["50%: interstitial H, in charge 0, 5.6 Å into the amorphous SiO₂ from interface 1, strained Si₀.₅Ge₀.₅(001) under SiO₂; in charge −1, 4.5 Å into the amorphous SiO₂ from interface 1, strained Si₀.₅Ge₀.₅(001) under SiO₂ (started beside O153), from the valence edge of Si₀.₅Ge₀.₅"], "about": "Plane-wave PAW DFT, with waves that fade out about a cutoff of 510 eV and end at 561, the one k-point (¼, ¼, ¼) and 0.01 eV of Gaussian smearing. The meta-GGA r²SCAN and the screened hybrid HSE06 each relaxed all the atoms, at a fixed lattice. Each cell is a periodic stack of 200 to 350 atoms or so, and a charge's images are corrected for in a model of layered dielectrics. Each charge has the lowest form that a search found near that site with the charge kept at the defect. Where a level lies outside the stack's gap, one of its charges is only metastable, and may lie several eV over a form that gives its carrier to the bands. A layer's band edges are calculated apart, in the same functional on a k-mesh, and lined up by the potential at its inner atoms. They are the bulk material's, and lack a thin layer's confinement, though a monolayer's are those of the lone sheet. A crystal's have r²SCAN's shift from spin–orbit coupling, which nothing else has, and a glass's lie in the tails of its bands. Against 10 measured levels of dangling bonds at Si and SiC under SiO₂, HSE06 was 0.58 eV off on average (28% of the gap). That failed our check, as it did no better between like cases than predicting no change. On Si its +1/0 levels were on average 0.31 eV too low (28%), and its 0/−1 levels 0.13 eV too high (12%). On SiC those of a C adatom over a second-layer C, which may not be the measured centre, were 2.01 eV too high (62%). Against 46 measured levels of main-group defects in bulk crystals, placed in the middle of such stacks' channels, HSE06 gave a value for 43, and was 0.13 eV off on average (7% of the gap). That missed our marks, but beat predicting no change between like cases. Against 24 measured levels of transition metals placed likewise, HSE06 was 0.18 eV off on average (13% of the gap). That passed our check. Against 9 measured levels in insulators, which are less surely assigned, HSE06 gave a value for 7, and was 0.54 eV off on average (8% of the insulator's calculated gap), mostly too low. That missed our marks, but beat predicting no change between like cases. Against 36 measured valence offsets at insulators, HSE06 was 0.73 eV off on average (36% of their size), mostly too low. That missed our marks, but beat predicting no change between like cases. HSE06's isotropic hyperfine couplings were a median of 22% from 9 measured ones. That missed our marks, but beat predicting no change between like cases. On SiO₂ on strained Si₀.₅Ge₀.₅(001): The disorder of so small a cell leaves a built-in field of about 0.5 V/nm in the film, in HSE06, which shifts its levels with depth."}], "members": [{"member": "0%: interstitial H, in charge 0, 5.6 Å into the amorphous SiO₂ from interface 1, Si(001) under SiO₂; in charge −1, 4.5 Å into the amorphous SiO₂ from interface 1, Si(001) under SiO₂ (started beside O153), from the valence edge of Si", "note": "In HSE06 these two charges are never the lowest together. ", "r²SCAN": 0.05}, {"member": "25%: interstitial H, in charge 0, 5.6 Å into the amorphous SiO₂ from interface 1, strained Si₀.₇₅Ge₀.₂₅(001) under SiO₂; in charge −1, 4.5 Å into the amorphous SiO₂ from interface 1, strained Si₀.₇₅Ge₀.₂₅(001) under SiO₂ (started beside O153), from the valence edge of Si₀.₇₅Ge₀.₂₅", "note": "In HSE06 these two charges are never the lowest together.", "HSE06": 0.05, "HISS": 0.4, "TASK": -0.52, "r²SCAN": -0.22}, {"member": "50%: interstitial H, in charge 0, 5.6 Å into the amorphous SiO₂ from interface 1, strained Si₀.₅Ge₀.₅(001) under SiO₂; in charge −1, 4.5 Å into the amorphous SiO₂ from interface 1, strained Si₀.₅Ge₀.₅(001) under SiO₂ (started beside O153), from the valence edge of Si₀.₅Ge₀.₅", "note": "In HSE06 these two charges are never the lowest together.", "HSE06": -0.21, "HISS": 0.13, "TASK": -0.74, "r²SCAN": -0.46}]}]}